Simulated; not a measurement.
{"material": "amorphous Hf₇₆Ti₁₃Al₁₁ oxide", "nominal_atomic_percent": {"Al": 3.74, "Hf": 25.81, "O": 66.04, "Ti": 4.41}, "how_its_cells_were_made": "The learned potential PET-MAD-S 1.6 cooled 6 melts of about 101 atoms (starting temperature 4100 to 4400 K) at 90 to 97 K/ps, with its pressure corrected to DFT's, to 45% of their starting temperature, and then to 300 K in a few ps. VASP, in r²SCAN+rVV10 without spin, then relaxed each glass's atoms and volume at 0 K. Springs kept the hot anions from pairing. So fast a quench leaves more disorder than a real glass has, and the composition may really crystallise or unmix.", "cell": "Number 3 of 6. One cell's values scatter about the glass's.", "atoms_in_the_cell": {"Al": 4, "Hf": 26, "O": 66, "Ti": 4}, "structure": {"method": "A learned potential's quench, last relaxed in r²SCAN+rVV10 by our DFT code.", "cubic_cell_side_angstrom": 10.556, "positions_angstrom": {"Al": [[8.71, 2.49, 3.46], [6.05, 8.36, 8.99], [7.76, 7.99, 0.84], [1.22, 10.46, 7.84]], "Hf": [[1.13, 1.63, 2.68], [6.06, 0.3, 2.14], [3.56, 10.51, 0.03], [9.5, 5.12, 2.29], [8.27, 0.51, 9.24], [5.71, 2.35, 10.01], [9.35, 8.05, 8.73], [3.99, 3.63, 4.61], [10.12, 1.63, 6.24], [3.88, 6.97, 4.85], [6.19, 4.54, 1.86], [3.52, 4.77, 9.89], [3.06, 7.76, 8.55], [4.37, 7.53, 1.22], [7.21, 8.78, 6.18], [1.07, 4.74, 4.44], [8.95, 10.05, 3.57], [3.21, 2.34, 7.57], [0.94, 4.82, 7.67], [3.85, 10.44, 5.28], [5.51, 5.55, 7.43], [8.67, 4.97, 9.36], [1.22, 6.68, 0.74], [0.25, 9.84, 0.31], [6.71, 1.39, 6.34], [0.54, 8.26, 5.91]], "O": [[4.67, 2.16, 5.98], [7.46, 9.36, 8.39], [7.22, 3.99, 10.41], [1.14, 6.25, 5.94], [5.3, 3.46, 3.18], [7.92, 3.82, 2.53], [4.75, 3.86, 8.36], [10.21, 3.68, 8.96], [2.18, 3.56, 8.99], [9.23, 8.19, 6.69], [10.08, 10.01, 8.68], [2.73, 8.69, 5.17], [8.63, 1.52, 7.45], [3.97, 1.52, 9.27], [7.55, 4.8, 7.41], [2.14, 2.97, 3.91], [8.15, 6.86, 9.86], [4.72, 1.36, 1.03], [8.04, 6.58, 2.01], [0.83, 5.78, 2.64], [0.35, 7.94, 9.94], [1.56, 8.66, 7.65], [4.8, 3.89, 0.56], [5.51, 6.35, 2.52], [7.37, 9.11, 2.31], [2.83, 8.22, 0.04], [2.07, 10.48, 1.51], [10.1, 5.41, 0.4], [7.04, 0.99, 0.23], [1.71, 0.22, 9.6], [9.62, 5.4, 4.38], [7.77, 1.09, 2.96], [1.46, 2.49, 0.84], [2.3, 0.32, 3.91], [4.68, 9.49, 1.45], [7.96, 2.91, 5.16], [7.27, 5.72, 4.72], [5.71, 7.94, 4.78], [3.88, 6.93, 6.89], [0.23, 8.92, 4.06], [5.16, 0.44, 3.88], [5.68, 10.18, 6.38], [1.01, 1.78, 7.74], [10.01, 1.34, 4.23], [9.93, 6.08, 8.07], [2.44, 3.89, 6.38], [2.9, 0.42, 6.96], [3.0, 5.37, 4.08], [4.48, 9.22, 8.98], [0.38, 10.37, 6.24], [10.23, 0.16, 2.11], [1.98, 6.04, 9.07], [8.78, 9.26, 0.07], [4.99, 5.11, 5.59], [9.85, 1.32, 10.3], [8.26, 8.23, 4.46], [6.13, 7.93, 0.15], [10.33, 3.8, 6.12], [0.75, 8.34, 1.74], [8.03, 0.03, 5.46], [3.07, 5.85, 0.97], [4.64, 6.35, 9.26], [6.48, 1.56, 8.31], [10.29, 3.29, 2.89], [6.42, 7.38, 7.52], [3.23, 7.89, 2.92]], "Ti": [[0.73, 2.29, 9.77], [1.87, 9.18, 3.07], [8.45, 4.65, 5.68], [7.05, 7.16, 3.65]]}}, "density": {"method": "The volume that VASP's r²SCAN+rVV10 gave after the learned potential's quench.", "known_error": "It was 4% from the measured density (root mean square) in 45 oxide glasses and dense films.", "g_per_cm3": 8.47}, "thermal_conductivity": {"method": "Calculated by the harmonic theory of Allen and Feldman, in r²SCAN+rVV10 without spin, by our plane-wave PAW DFT code. That relaxed the cell's atoms again at its volume, to 0.003 eV/Å, and found its force constants by perturbation theory, at 500 eV and Γ. They were interpolated to 4×4×4 wavevectors, with the long-ranged forces of the Born charges. A mode's diffusivity sums its couplings to the others by the heat flux, and we gave that sum's delta function a Gaussian's standard deviation of 1.2 meV, which is four spacings of the lower half of the modes. The modes have Bose–Einstein statistics, and the structure is frozen at every temperature. Anharmonicity, the long free paths of sound waves, any electrons' heat and a film's interfaces are left out.", "known_error": "It usually reads low, and it failed its check on films. For about 55 bulk oxide glasses at room temperature, it gave a median 0.8 of the measured value, and 0.65 to 1.1 for eight in ten. About a quarter of those were measured as diffusivities, which we multiplied by our own heat capacities. For 19 oxide and nitride films the median was 0.8 too, but that range was 0.5 to 1.6, and it predicted the changes between one laboratory's films no better than assuming none. In–Zn and In–Ga–Zn oxides read 0.45 to 0.75, and no oxide of Hf or Zr could be checked. Other temperatures are nearly unchecked, and the cold values can be much lower still, as Si₃N₄'s was at 100 K.", "at_300_k_w_per_m_k": 0.874, "along_x_y_and_z_at_300_k_w_per_m_k": [0.876, 0.829, 0.916], "by_temperature_w_per_m_k": {"100 K": 0.396, "150 K": 0.563, "200 K": 0.698, "250 K": 0.799, "300 K": 0.874, "400 K": 0.969, "500 K": 1.02, "600 K": 1.06}}, "dielectric_response": {"method": "Perturbation theory in r²SCAN+rVV10 by our DFT code, on a shifted 2×2×2 mesh, with the ions' part from the harmonic modes at Γ. One soft mode can dominate that part in a cell.", "known_error": "These weren't themselves checked against measurements. In 356 oxide cells both constants were a median 2% above those of a method in VASP, whose static constant erred by about 25% against measured oxides. That one was 1.6 to 1.8 times too high for five of nine films with much La or Zr, and only 0.4 to 0.6 of the four highest measured constants, those of Nb₂O₅, SrTa₂O₆, LaLuO₃ and a bismuth borate.", "electronic_dielectric_constant": 4.45, "static_dielectric_constant": 19.1, "mean_born_charges_e": {"Al": 3.08, "Hf": 5.03, "O": -2.46, "Ti": 4.82}}, "run_times": ["r²SCAN+rVV10 relaxation, perturbation theory with a field and Allen–Feldman sums in our DFT code (100 atoms): 774 s on 16 vCPUs (AMD EPYC)."]}